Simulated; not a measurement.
{"formula": "Cs3UCl6", "space_group": "P2_1/c", "property": "magnetic ground state among collinear orders", "method": {"name": "r²SCAN+U (U = 1 eV on uranium)", "program": "dft", "known_error": "On oxides and halides of Ce and uranium we have tested it on only two measured magnets, which are too few to give its error."}, "notes": ["The moments are spins alone, and a site's is that within a sphere whose radius is about 0.4 of its atom's shortest bond.", "The values with spin–orbit coupling rest on a further run, with no atom moved and the spins started along c. All the others leave it out. A small change in an actinide's spin doesn't show that the coupling matters little.", "The moments on uranium are the spins alone, without the orbital moment, which opposes the spin and is usually as large or larger. The real moments on uranium, and their order, may be quite different, or they may vanish.", "This is the lowest state found from seven collinear starts.", "In our tests on UO₂, CeO₂ and CeF₃, the gap in r²SCAN+U was about 1 to 3 eV too narrow (against the measured gaps in Chen and Kaltsoyannis, J. Phys. Chem. C 126, 11426, 2022; Lukens et al., Chemical Science, 2023; and Itoh et al., Journal of Luminescence, 2009).", "With spin–orbit coupling a gap in r²SCAN+U is usually too narrow, so it needn't be nearer the real one than the gap without."], "caution": "Some of these results are doubtful; see the notes after them.", "structure": {"cell": {"a": 8.092, "b": 8.671, "c": 13.822, "beta": 123.63}, "sites": [["Cs", "2a", 0, 0, 0], ["Cs", "4e", 0.2161, 0.0687, 0.7433], ["U", "2d", 0.5, 0, 0.5], ["Cl", "4e", 0.175, 0.1729, 0.453], ["Cl", "4e", 0.2623, 0.7366, 0.4266], ["Cl", "4e", 0.3973, 0.0571, 0.276]], "relaxed_in": "r²SCAN+U (U = 1 eV on uranium)", "starting_structure": "a calculated one from the Alexandria database"}, "values": {"magnetic_order": "ferromagnetic", "kind_of_order_is_decided_in_this_method": false, "net_moment_μB_per_formula_unit": 3.0, "magnetisation_T": 0.087, "site_moments_μB": {"U": 2.72}, "with_spin_orbit": {"sizes_of_spin_moments_μB": {"U": 2.61}, "net_spin_moment_μB_per_formula_unit": 2.9}, "without_it_on_the_same_k_points": {"sizes_of_spin_moments_μB": {"U": 2.72}, "net_spin_moment_μB_per_formula_unit": 3.0}}, "ground_state": {"method": "r²SCAN+U", "program": "dft", "energy_above_hull_meV_per_atom": 16}, "notes_on_the_results": {"notes": ["The crystal lies 16 meV per atom above another structure of this formula, one built by analogy with a form of Cs₃PrCl₆, in space group C2/c.", "The magnetic order is undecided, since the lowest states are too close to rank with confidence. One of them has opposed spins and no net moment, and the values are for another. The spins lie 8.1 Å or more apart and hardly couple, so they would be paramagnetic at all but the lowest temperatures.", "The electrons with a U may settle in several states, and this is the lowest that a search found in this cell."]}}